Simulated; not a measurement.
{"formula": "Li2Ca", "space_group": "P6_3/mmc", "property": "relaxed structure and formation energy", "method": {"name": "r²SCAN", "program": "dft", "known_error": "On alloys and other crystals with few anions or none in our tests, it missed measured formation enthalpies by 0.05 eV per atom and volumes by 1.5% on average. Its competing phases and elements may have used one too. Put on one zero, their energies agreed within 0.13 meV per atom in nine of ten, but about one magnetic run in fifty ended in another state."}, "notes": ["A learned potential took the relaxation's first steps, and DFT finished it. No distortion of lower symmetry was looked for, except any that an order of spins or orbitals brings, so the crystal may be unstable against one.", "The hull is built from a list of measured and predicted phases of these elements, in the same method. Most of those were relaxed by a learned potential and then loosely by DFT, which in a few left the potential's cell as it was.", "The states at the Fermi level are averaged over about 0.1 eV.", "A label such as Li1 counts that element's sites, in the structure's order.", "The formation energy is relative to bcc Li and fcc Ca.", "The relaxed crystal is itself among the listed phases, one from the Materials Project."], "values": {"formation_energy_eV_per_atom": -0.023, "energy_above_hull_meV_per_atom": 0, "cohesive_energy_eV_per_atom": 1.77, "band_gap_eV": 0.0, "states_at_fermi_level_per_eV_per_atom": 0.65, "unenhanced_sommerfeld_coefficient_mJ_per_K2_per_mol_of_atoms": 1.52, "density_g_per_cm3": 1.05, "volume_Å3_per_atom": 28.42, "magnetic_order": "none", "dimensions_of_bonding": 3, "is_polar": false, "nearest_neighbours_Å": {"Li–Li": 3.09, "Li–Ca": 3.64}, "neighbours": {"Li1": "6 Li at 3.12 Å and 6 Ca at 3.65 Å [icosahedron]", "Li2": "6 Li (2 at 3.09, 2 at 3.12 and 2 at 3.14 Å) and 6 Ca (2 at 3.64 and 4 at 3.65 Å) [icosahedron]", "Ca": "12 Li (3 at 3.64 and 9 at 3.65 Å) and 4 Ca (1 at 3.80 and 3 at 3.81 Å)"}, "lowest_mixture_of_other_formulas": [{"formula": "Li2Ca3", "space_group": "P4_2/mnm", "share_of_atoms": 0.556, "formation_energy_eV_per_atom": -0.009, "structure_is_by_analogy": true}, {"formula": "Li", "share_of_atoms": 0.444}], "energy_above_that_mixture_meV_per_atom": -18}, "measured": ["The measured enthalpy of formation is −0.028 eV per atom, by solution calorimetry, taken here to be of the form with space group P6_3/mmc (Zakulski et al., Intermetallics, 2012).", "The measured melting point is 512 K, by differential thermal analysis (Dębski et al., Journal of Mining and Metallurgy, Section B: Metallurgy, 2017).", "A measured enthalpy of formation is usually for about 298 K, and from the elements in their standard states. It includes zero-point motion and the heat that the compound and its elements take up from 0 K, which a calculated formation energy leaves out.", "Measured: formation enthalpy -8.099 kJ/mol (solution calorimetry in liquid Al).", "Measured: formation enthalpy -8.701 kJ/mol (solution calorimetry in liquid Sn).", "Measured: formation enthalpy -0.03006 eV/atom (solution calorimetry in liquid Sn).", "Measured: volume 28.97 Å³/atom (diffraction)."], "structure": {"cell": {"a": 6.232, "c": 10.138}, "sites": [["Li", "2a", 0, 0, 0], ["Li", "6h", 0.1678, 0.3356, 0.25], ["Ca", "4f", "1/3", "2/3", 0.5625]], "relaxed_in": "r²SCAN", "before_relaxation": {"source": "a calculated one from the Materials Project", "space_group": "P6_3/mmc", "cell": {"a": 6.193, "c": 10.184}, "sites": [["Li", "2a", 0, 0, 0], ["Li", "6h", 0.1677, 0.3354, 0.25], ["Ca", "4f", "1/3", "2/3", 0.5622]]}}, "notes_on_the_results": {"notes": ["Another structure of this formula, a measured one (COD 1536964) in space group Fd-3m, lies 1 meV per atom above the crystal, which counts as a tie, and has nearly the same volume.", "No lower state came from starting with parallel or opposed spins."]}, "run_times": {"relaxation_and_ground_state": ["r²SCAN single point, 7 runs (12 atoms): from 12 s (144 k-points, light settings) to 33 s (144 k-points, spin-polarised, light settings) on 4 vCPUs (AMD EPYC), summing to 2.5 min.", "r²SCAN single point, 2 runs (24 atoms, 72 k-points, spin-polarised, light settings): 15 to 16 s each on 16 vCPUs (AMD EPYC).", "r²SCAN relaxation, 2 runs (12 atoms): 7 s (320 k-points, 4 steps) and 11 s (144 k-points, 5 steps) on 16 vCPUs.", "r²SCAN single point with band energies (12 atoms, 196 k-points, bands at 88 k-points): 10 s on 16 vCPUs (AMD EPYC).", "Together these used 26 vCPU-minutes."]}}